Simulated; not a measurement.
{"formula": "C22H26CdCl2N6O12", "space_group": "P-1", "property": "Bader charges", "method": {"name": "r²SCAN+rVV10, with Bader's analysis of the density", "program": "our DFT code", "known_error": "In our tests on over 100 crystals, our DFT code's and VASP's mean charges of an element differed by 0.01 e in the median, and by about 0.3 e at most, in perchlorates, where our DFT code's match a calculation with all the electrons."}, "notes": ["Sites are numbered by element in the order of the structure's list, and are given only where an element's atoms differ by 0.05 e or more.", "A Bader charge is not an oxidation state: in a salt it's usually smaller, and in an alloy it also counts how the atoms share the space.", "Our own script averages the atoms' charges, and gives any maximum of the density on a bond between two like atoms of a non-metal or metalloid to those atoms.", "The remaining notes are on the crystal's structure and ground state.", "In a crystal of molecules, the gap in r²SCAN+rVV10 was typically 35 to 45% narrower than by G₀W₀ in our tests."], "values": {"mean_charges_e": {"N": -1.31, "H": 0.26, "Cd": 1.39, "C": 0.29, "O": -1.12, "Cl": 3.32}, "charges_of_unlike_sites_e": {"H1": 0.62, "H2": 0.09, "H3": 0.14, "H4": 0.63, "H5": 0.12, "H6": 0.09, "H7": 0.11, "H8": 0.1, "H9": 0.63, "H10": 0.09, "H11": 0.62, "H12": 0.08, "H13": 0.11, "C1": -0.02, "C2": 0.52, "C3": -0.04, "C4": 0.55, "C5": 0.01, "C6": 0.54, "C7": -0.05, "C8": -0.02, "C9": -0.02, "C10": 1.19, "C11": 0.54, "O1": -1.24, "O2": -1.06, "O3": -1.05, "O4": -1.24, "O5": -1.06, "O6": -1.07}, "mean_basin_volumes_Å3": {"N": 14.8, "H": 4.5, "Cd": 14.9, "C": 9.8, "O": 16.7, "Cl": 5.4}}, "structure": {"cell": {"a": 7.747, "b": 7.715, "c": 11.323, "alpha": 84.46, "beta": 78.94, "gamma": 79.59}, "sites": [["N", "2i", 0.0794, 0.0744, 0.7979], ["N", "2i", 0.2955, 0.4936, 0.8273], ["N", "2i", 0.4667, 0.7466, 0.2125], ["H", "2i", 0.0731, 0.333, 0.051], ["H", "2i", 0.0895, 0.6332, 0.4058], ["H", "2i", 0.1065, 0.6969, 0.1853], ["H", "2i", 0.1337, 0.6298, 0.926], ["H", "2i", 0.1207, 0.1639, 0.4536], ["H", "2i", 0.1617, 0.5957, 0.6882], ["H", "2i", 0.2719, 0.8539, 0.7651], ["H", "2i", 0.2758, 0.9573, 0.3556], ["H", "2i", 0.3393, 0.9021, 0.1011], ["H", "2i", 0.3571, 0.3949, 0.5382], ["H", "2i", 0.3946, 0.9101, 0.9611], ["H", "2i", 0.4357, 0.7737, 0.5735], ["H", "2i", 0.4461, 0.3659, 0.9508], ["Cd", "1a", 0, 0, 0], ["C", "2i", 0.0067, 0.749, 0.3725], ["C", "2i", 0.0183, 0.7837, 0.2488], ["C", "2i", 0.1103, 0.1378, 0.5501], ["C", "2i", 0.1946, 0.9664, 0.7234], ["C", "2i", 0.2178, 0.9921, 0.5978], ["C", "2i", 0.2715, 0.4986, 0.7128], ["C", "2i", 0.3485, 0.8682, 0.5245], ["C", "2i", 0.3637, 0.8642, 0.4042], ["C", "2i", 0.3788, 0.3871, 0.6304], ["C", "2i", 0.4265, 0.3707, 0.8582], ["C", "2i", 0.4873, 0.7386, 0.3289], ["O", "2i", 0.0284, 0.7019, 0.9735], ["O", "2i", 0.1446, 0.1975, 0.2572], ["O", "2i", 0.2496, 0.4251, 0.1238], ["O", "2i", 0.3002, 0.9543, 0.0259], ["O", "2i", 0.3097, 0.3884, 0.3233], ["O", "2i", 0.4546, 0.1792, 0.1824], ["Cl", "2i", 0.2897, 0.2975, 0.222]], "relaxed_in": "r²SCAN+rVV10", "starting_structure": "a measured one from the Crystallography Open Database"}, "ground_state": {"method": "r²SCAN+rVV10", "program": "our DFT code", "energy_above_hull_meV_per_atom": 456, "magnetic_order": "none"}, "notes_on_the_results": {"notes": ["The remaining notes are on the crystal's structure and ground state.", "Its volume ends 9% smaller and its cell's b ends 7% shorter than in the measured structure from which it began. The calculation leaves out thermal and zero-point expansion."]}, "run_times": {"this_property": ["Our DFT code, r²SCAN+rVV10 single point with Bader charges (69 atoms, 75 k-points): 34 s on 16 vCPUs (AMD EPYC)."]}}